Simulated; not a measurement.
{"formula": "CrTeS4", "space_group": "P2/m", "property": "phonon spectrum", "method": {"name": "harmonic phonons by finite displacements in r²SCAN+rVV10", "program": "The DFT code for the forces and phonopy 4.13 for the interpolation, with our own scripts for the force constants and sums", "known_error": "In our tests on crystals that r²SCAN makes magnetic metals, the highest optical frequency at Γ, without any longitudinal shift, was typically 4% from the measured one and at worst 19% (12 crystals), but it gave a stable ferromagnet (hcp Co) a large imaginary mode in two programs."}, "notes": ["The force constants are from frozen waves at 8 distinct wavevectors, on a superlattice that is at least 7 Å across. The softest waves were calculated again with more k-points.", "The electrons are smeared by 0.15 eV, which weakens any anomaly that comes from the Fermi surface.", "The sums over the modes are given whether or not the crystal survives to each temperature, and leave out anharmonicity, thermal expansion, the electrons' part and the spins' part.", "The k-points can move a metal's low modes far: in our tests a denser mesh raised one by half in one metal, and made a large imaginary one real in another.", "An instability that the Fermi surface causes between the calculated wavevectors could be missed, as could a weak one to a uniform strain.", "The Debye temperature is that of a Debye spectrum with the same mean frequency, and can lie far from the usual one, which rests on the sound waves.", "The dispersion's lines are in the reciprocal axes of the conventional cell, and run from Γ up to the wave that doubles the primitive cell. A point with * is interpolated, which is least sure for the lowest branches, and can make a real mode imaginary. On a superlattice under 10 Å across, a low mode with * can be off by half or more, as one was in our test of HfVGe.", "Wavevectors q are in the reciprocal axes of the conventional cell.", "The values leave out spin–orbit coupling.", "The remaining notes are on the crystal's structure and ground state.", "r²SCAN+rVV10 can give a metal moments that are too large, or that the real one lacks, and can choose the wrong order."], "caution": "Some of these results are doubtful; see the notes after them.", "structure": {"cell": {"a": 6.225, "b": 3.571, "c": 5.688, "beta": 91.7}, "sites": [["Cr", "1a", 0, 0, 0], ["Te", "1e", 0.5, 0.5, 0], ["S", "2m", 0.3134, 0, 0.2528], ["S", "2n", 0.1441, 0.5, 0.7661]], "relaxed_in": "r²SCAN+rVV10", "starting_structure": "a calculated one from the Alexandria database"}, "values": {"has_imaginary_modes": false, "highest_frequency_cm-1": 368, "optical_frequencies_at_gamma_cm-1": [106, 115, 174, 199, 225, 250, 251, 252, 267, 269, 279, 285, 305, 323, 360], "frequencies_at_zone_boundary_cm-1": {"q = (0, 0, 1/2)": [28, 34, 50, 111, 114, 181, 190, 225, 241, 252, 257, 270, 273, 274, 289, 299, 318, 368], "q = (1/2, 0, 1/2)": [47, 69, 69, 114, 130, 166, 176, 229, 230, 244, 263, 276, 290, 291, 293, 316, 325, 337], "q = (1/2, 0, 0)": [52, 69, 81, 109, 138, 167, 174, 227, 229, 249, 264, 273, 285, 293, 299, 320, 323, 334], "q = (0, 1/2, 0)": [69, 97, 129, 167, 174, 209, 218, 219, 234, 259, 268, 270, 275, 278, 283, 285, 306, 307], "q = (1/2, 1/2, 1/2)": [69, 95, 135, 139, 177, 204, 205, 221, 242, 243, 253, 255, 264, 270, 280, 293, 325, 328], "q = (1/2, 1/2, 0)": [71, 98, 139, 149, 187, 208, 214, 231, 235, 241, 245, 251, 267, 267, 272, 288, 330, 335], "q = (0, 1/2, 1/2)": [72, 104, 136, 166, 185, 206, 208, 209, 230, 264, 267, 275, 276, 277, 281, 283, 301, 312]}, "dispersion_cm-1": {"(ζ, 0, 0)": {"ζ = 0": [0, 0, 0, 106, 115, 174, 199, 225, 250, 251, 252, 267, 269, 279, 285, 305, 323, 360], "ζ = 1/8*": [13, 26, 45, 106, 112, 177, 195, 226, 244, 251, 254, 268, 273, 281, 285, 304, 326, 357], "ζ = 1/4*": [27, 48, 86, 103, 107, 181, 187, 227, 236, 251, 256, 270, 279, 287, 292, 303, 329, 350], "ζ = 3/8*": [42, 63, 90, 108, 120, 176, 178, 228, 230, 249, 261, 272, 283, 292, 298, 310, 326, 341], "ζ = 1/2": [52, 69, 81, 109, 138, 167, 174, 227, 229, 249, 264, 273, 285, 293, 299, 320, 323, 334]}, "(0, ζ, 0)": {"ζ = 0": [0, 0, 0, 106, 115, 174, 199, 225, 250, 251, 252, 267, 269, 279, 285, 305, 323, 360], "ζ = 1/8*": [32, 33, 75, 117, 130, 174, 211, 228, 237, 249, 257, 270, 271, 276, 283, 303, 316, 353], "ζ = 1/4*": [56, 63, 122, 133, 175, 175, 217, 232, 237, 246, 258, 265, 276, 276, 285, 298, 301, 335], "ζ = 3/8*": [67, 86, 127, 162, 176, 204, 209, 229, 236, 258, 261, 266, 279, 279, 281, 286, 305, 315], "ζ = 1/2": [69, 97, 129, 167, 174, 209, 218, 219, 234, 259, 268, 270, 275, 278, 283, 285, 306, 307]}, "(0, 0, ζ)": {"ζ = 0": [0, 0, 0, 106, 115, 174, 199, 225, 250, 251, 252, 267, 269, 279, 285, 305, 323, 360], "ζ = 1/8*": [11, 14, 19, 107, 115, 175, 197, 226, 248, 251, 254, 268, 270, 279, 285, 304, 323, 361], "ζ = 1/4*": [20, 25, 35, 110, 113, 178, 194, 226, 245, 250, 255, 269, 270, 278, 286, 301, 321, 364], "ζ = 3/8*": [26, 32, 46, 112, 113, 180, 191, 226, 242, 251, 257, 270, 272, 276, 288, 299, 319, 367], "ζ = 1/2": [28, 34, 50, 111, 114, 181, 190, 225, 241, 252, 257, 270, 273, 274, 289, 299, 318, 368]}}, "density_of_states": {"bin_width_cm-1": 20, "percent_of_modes": [0, 1, 3, 5, 3, 5, 5, 3, 4, 5, 6, 10, 11, 14, 13, 6, 5, 2, 0]}, "mean_frequency_cm-1": 219, "mean_frequency_by_element_cm-1": {"Cr": 235, "Te": 133, "S": 237}, "debye_temperature_of_the_mean_frequency_K": 421, "widest_gap_cm-1": 0, "zero_point_energy_meV_per_atom": 40.8, "vibrational_free_energy_meV_per_atom": {"50 K": 40, "100 K": 38, "200 K": 24, "298 K": 1, "600 K": -113, "1000 K": -323}, "vibrational_entropy_J_per_K_mol_atoms": {"50 K": 2.1, "100 K": 7.5, "200 K": 18.8, "298 K": 27.3, "600 K": 43.8, "1000 K": 56.4}, "isochoric_heat_capacity_J_per_K_mol_atoms": {"50 K": 4.2, "100 K": 12.0, "200 K": 20.0, "298 K": 22.5, "600 K": 24.3, "1000 K": 24.7}, "isochoric_specific_heat_at_298_K_J_per_g_K": 0.439, "mean_on_site_force_constant_N_per_m": {"Cr": 192, "Te": 179, "S": 114}, "rms_displacement_along_one_axis_at_298_K_Å": {"Cr": 0.083, "Te": 0.093, "S": 0.094}, "rms_displacement_along_one_axis_at_0_K_Å": {"Cr": 0.042, "Te": 0.037, "S": 0.051}, "rms_displacement_by_axis_at_298_K_Å": {"Cr": {"a": 0.073, "b": 0.073, "c": 0.101}, "Te": {"a": 0.082, "b": 0.075, "c": 0.116}, "S": {"a": 0.093, "b": 0.086, "c": 0.101}}}, "ground_state": {"method": "r²SCAN+rVV10", "program": "dft", "energy_above_hull_meV_per_atom": 48, "magnetic_order": "antiferromagnetic", "kind_of_order_is_decided_in_this_method": false}, "notes_on_the_results": {"notes": ["The zone's boundary is listed only where a wave doubles the cell. The softest mode there has 52% of its kinetic energy on Te, 33% on S and 14% on Cr, and moves the atoms mostly along b. Te moves furthest.", "The spectrum has no gap wider than 6 cm⁻¹.", "The displacements are rough, since they rest on long waves that slide layers, chains or molecules past one another.", "It's calculated as a metal, without LO–TO splitting, so if the real crystal has a gap, the top of each band of modes may be too low.", "The forces are those of its calculated antiferromagnetic order at 0 K.", "The remaining notes are on the crystal's structure and ground state.", "The magnetic order is undecided, since the lowest states are too close to rank with confidence.", "The ground state's bands, in r²SCAN+rVV10, touch or overlap only slightly, and that functional can close a real gap."]}, "run_times": {"this_property": ["r²SCAN+rVV10 single point, 68 runs (spin-polarised): from 10 s (12 atoms, 360 k-points) to 2.9 min (12 atoms, 864 k-points) on 16 vCPUs, summing to 73 min.", "phonopy, phonon spectrum and thermal properties from given force constants (6 atoms): 1 s on 4 vCPUs (AMD EPYC).", "phonopy, phonon density of states from given force constants (6 atoms): 2 s on 4 vCPUs (AMD EPYC).", "phonopy, phonon dispersion from given force constants (6 atoms): 1 s on 4 vCPUs (AMD EPYC).", "Together these used 19 vCPU-hours."]}}